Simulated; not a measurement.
{"formula": "AlVO4", "space_group": "I-4", "property": "point defect", "of": {"defect": "Mg on Al's site"}, "method": {"name": "DD-RSH-CAM supercell at one k-point, with the atoms held where r²SCAN left them after a search in PBEsol, and corrected for its size", "program": "VASP 6.6.1, with our DFT code for the band gap and the permittivities, and pydefect 0.10.1 for the correction", "known_error": "Four deep acceptors' levels were 0.4 to 1.2 eV deeper than measured."}, "notes": ["Charges from +1 to −1 were calculated, in a supercell of 48 atoms whose images lie 11.1 Å apart. There, at one mean-value k-point, away from Γ, VASP relaxed nine defect structures with PBEsol, and then, with r²SCAN, the best at each charge that the defect held. A relaxation stops, often at its first step in the second functional, once it is predicted to gain under 4 meV more in the first or 8 meV in the second, and that gain is counted. One that runs out of steps may have up to 50 meV left. The size correction (after Kumagai and Oba) uses a static permittivity of 4.4 to 4.5 by axis.", "VASP then ran DD-RSH-CAM on three of the defect's structures and on the perfect cell, with the atoms held. Those are the states that were stable in r²SCAN or might become so, and the hybrid hasn't tested any other charge. The valence-band top is the perfect cell's highest level, moved by r²SCAN's step from its k-point to the true top, and the gap of 8.3 eV is DD-RSH-CAM's by our DFT code. DD-RSH-CAM's share of exact exchange falls from 100% at short range to 40% at long range, which is the inverse of the crystal's electronic permittivity, and is half way between at 0.4 Å. Where a band edge is made of d levels whose shell isn't full, DD-RSH-CAM's gap can be far too wide: by 1 to 3 eV in the monoxides from MnO to NiO (Liu et al., 2020, J. Phys.: Condens. Matter 32, 015502). In our tests it is 0.7 eV too wide in TiO₂, whose shell is empty, and in LiCoO₂, whose cobalt has no moment, it is 6.5 eV where HSE06 gives 4.2.", "Only the nearest neighbours are listed, so longer bonds may be left out.", "The remaining notes are on the crystal's structure and ground state.", "In our tests on thirteen oxides of pentavalent V, the gap in r²SCAN was from 13% narrower than the measured one to 30% wider, and more often wider."], "caution": "Some of these results are doubtful; see the notes after them.", "structure": {"cell": {"a": 5.547, "c": 7.937}, "sites": [["Al", "2a", 0, 0, 0], ["V", "2c", 0, 0.5, 0.25], ["O", "8g", 0.0438, 0.2536, 0.1267]], "relaxed_in": "r²SCAN", "starting_structure": "a calculated one from the Open Quantum Materials Database"}, "values": {"host_band_gap_eV": 8.33, "stable_charges": [0, -1], "further_charges_may_be_stable": true, "transition_levels": [{"charges": "0/-1", "above_valence_band_eV": 3.27, "below_conduction_band_eV": 5.06}]}, "ground_state": {"method": "r²SCAN", "program": "our DFT code", "energy_above_hull_meV_per_atom": 40, "magnetic_order": "none"}, "notes_on_the_results": {"notes": ["As the Fermi level rises through the gap, the defect's charge goes from 0 to −1. (0/−1) lies 3.27 eV above the valence-band top and 5.06 eV below the conduction-band bottom. No positive state was found to be stable in the gap (but no starting structure put a second hole into the first one's distortion).", "Counting from the valence-band top, the study from r²SCAN's energies, in HSE06's gap of 5.0 eV, has (0/−1) at 1.75 eV. That puts (0/−1) 3.27 eV below HSE06's conduction-band bottom. That study's energy at a charge of 0 isn't plain r²SCAN's, whose self-interaction tends to spread a carrier. The trapped hole's energy is taken from its orbital, as calculated in the same structure without that carrier.", "At a charge of −1, it has 4 O at 1.92 Å, where Al had 4 O at 1.75 Å. At a charge of 0, with one unpaired electron and 92% of the atoms' spin on two O and one V, it has 4 O at 1.90 to 2.02 Å, where Al had 4 O at 1.75 Å, and lies 0.3 Å off the site.", "At a charge of 0, DD-RSH-CAM leaves a force of 2.7 eV/Å, net of any in the perfect cell, on an atom, so that state might gain up to some tenths of an eV by relaxing. With self-interaction taken out, the study in r²SCAN traps a hole 1.75 eV from the valence-band top, at a charge of 0. Methods can differ by half an eV or more on such a carrier, even on one structure.", "At a charge of +1 at least one starting structure didn't settle, or rearranged the whole cell, and is left out.", "The remaining notes are on the crystal's structure and ground state.", "The crystal's relaxation moved far from the starting structure.", "The crystal lies 40 meV per atom above another structure of this formula, one from the Materials Project in space group P-1."]}, "run_times": {"this_property": ["Our DFT code, r²SCAN DFPT permittivity and Born charges with their ground state (6 atoms, 4×4×4 k-mesh, further k-points of its own for the field's response): 10 s on 4 vCPUs (AMD EPYC).", "Our DFT code, RPA@r²SCAN dielectric matrix at one q-point with its ground state (6 atoms, 4 k-points, 1,096 empty bands, 150 eV screening cutoff): 12 s on 16 vCPUs (AMD EPYC).", "Our DFT code, DD-RSH-CAM single point (6 atoms, 4×4×4 k-mesh): 15 s on 16 vCPUs (AMD EPYC).", "Our DFT code, DD-RSH-CAM's screened stand-in single point with band energies (6 atoms, 4×4×4 k-mesh, bands at 1 k-point): 25 s on 16 vCPUs (AMD EPYC).", "Our DFT code, r²SCAN single point (6 atoms, 4×4×4 k-mesh): 5 s on 4 vCPUs (AMD EPYC).", "Our DFT code, HSE06 single point with band energies (6 atoms, 4×4×4 k-mesh, bands at 1 k-point): 13 s on 16 vCPUs (AMD EPYC).", "Our DFT code, r²SCAN single point with band energies (6 atoms, 6×6×6 k-mesh, bands at 4 k-points): 6 s on 4 vCPUs (AMD EPYC).", "Our DFT code, r²SCAN DFPT Γ-point phonons, permittivity and Born charges with their ground state (6 atoms, 4×4×4 k-mesh, further k-points of its own for the field's response): 20 s on 4 vCPUs (AMD EPYC).", "pydefect, finite-size charge corrections, 16 runs: 2 to 3 s each on 4 vCPUs (AMD EPYC), summing to 39 s.", "Its runs, timed or not, include those on the perfect crystal, and the semilocal search for the defect's structures."]}}